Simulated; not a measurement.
{"formula": "Sr2SnSe3", "space_group": "P-3m1", "property": "refractive index and optical absorption", "method": {"name": "r²SCAN+rVV10 by independent particles, moved to HSE06's gap, without excitons, local fields, phonons or spin–orbit coupling", "program": "dft", "known_error": "In our tests on 54 crystals with direct gaps over 1.2 eV, it missed the refractive index measured below the gap by 3% on average, while Abbe numbers were about a quarter too high, and absorption near the edge was often only half the measured."}, "notes": ["The onsets share the error of HSE06's gap. In our tests on 150 semiconductors to which it gave 1 to 4 eV, HSE06 missed the measured gap by 0.3 eV on average, and was up to about 1 eV too narrow in ionic ones.", "The remaining notes are on the crystal's structure and ground state.", "The gap in r²SCAN+rVV10 is typically 20 to 30% too narrow, by our tests."], "caution": "Some of these results are doubtful; see the notes after them.", "structure": {"cell": {"a": 4.368, "c": 10.716}, "sites": [["Sr", "2d", "1/3", "2/3", 0.3305], ["Sn", "1a", 0, 0, 0], ["Se", "1b", 0, 0, 0.5], ["Se", "2d", "1/3", "2/3", 0.8383]], "relaxed_in": "r²SCAN+rVV10", "starting_structure": "a calculated one from the Open Quantum Materials Database"}, "values": {"refractive_index_at_long_wavelengths": 2.67, "electronic_permittivity": 7.12, "refractive_index_at_589_nm": 2.98, "refractive_index_at_589_nm_by_polarisation": {"across c": 3.0, "along c": 2.96}, "birefringence_at_long_wavelengths": 0.045, "birefringence_at_589_nm": 0.04, "abbe_number": null, "onset_of_direct_absorption_at_1_per_μm_eV": 2.3, "onset_above_band_gap_eV": 0.37, "onset_of_direct_absorption_at_10_per_μm_eV": 3.15, "direct_absorption_at_589_nm_per_μm": 0.52, "efficiency_of_an_ideal_solar_cell_0.5_μm_thick_by_direct_absorption_percent": 16.2}, "ground_state": {"method": "r²SCAN+rVV10", "program": "dft", "energy_above_hull_meV_per_atom": 51, "magnetic_order": "none"}, "notes_on_the_results": {"notes": ["Every transition is moved up by 0.29 eV, which makes the least direct gap 1.92 eV, as in HSE06. That is also its band gap.", "The transition across r²SCAN+rVV10's least direct gap, at A, is weak: its Kane energy 2|p|²/m is 0.88 eV, as a mean over polarisations (0.00 across c and 2.6 along c). The first transition at that point whose mean Kane energy is 1 eV or more lies 0.94 eV higher.", "Direct absorption that is under 1 per μm, but can still matter in a thick piece, begins at the least direct gap of 1.92 eV.", "Some polarisation reaches 1 per μm at 2.01 eV, and at 2.52 eV all of them do, a spread of 0.51 eV. By axis, it is first reached at 2.52 eV across c and 2.01 eV along c.", "Up to 9 eV, the mean ε₂, smoothed by 0.1 eV, has a peak of 16 at 4.4 eV.", "Light of 589 nm lies above the direct gap, so the index there is the real part of a complex one, which we haven't tested and which can change fast with the wavelength. The mean index rises by 0.2928 from 656 to 486 nm, for an Abbe number of 6.8, which doesn't count, since the crystal absorbs at or near those wavelengths.", "Sunlight (AM1.5G) offers 16.3 mA/cm² above the band gap of 1.92 eV, of which a film 500 nm thick on a mirror, with no reflection at its front, absorbs 10.9. With only the radiative loss of a perfect absorber with that gap, a film's efficiency would be 16.2%.", "Spin–orbit coupling, which is left out, narrows the least direct gap by 0.06 eV, and may move the onsets by as much.", "The remaining notes are on the crystal's structure and ground state.", "Another structure of this formula, one from Alexandria in space group C2/c, lies 16 meV per atom below the crystal."]}, "run_times": {"this_property": ["HSE06 single point with band energies (6 atoms, 81 k-points, bands at 3 k-points): 28 s on 16 vCPUs (Intel Xeon).", "r²SCAN+rVV10 single point with independent-particle optics (6 atoms, 144 k-points, 83 bands, k·p interpolation between the k-points): 36 s on 4 vCPUs (Intel Xeon).", "r²SCAN+rVV10 single point with independent-particle optics (6 atoms, 144 k-points, 1 k-point for the optics, 22 empty bands): 24 s on 4 vCPUs (Intel Xeon).", "Together these used 11 vCPU-minutes."]}}